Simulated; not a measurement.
{"formula": "Sr2CrO4", "space_group": "P2_1/c", "property": "altermagnetism and spin splitting", "method": {"name": "r²SCAN+U (U = 1 eV on Cr)", "program": "dft", "known_error": "Its classing of a given order agreed with a second analysis for all 137 antiferromagnets in our tests, so it is as sure as the calculated order and structure."}, "notes": ["These values belong to the calculated collinear order, which may well not be the real one, and another order would have others.", "The remaining notes are on the crystal's structure and ground state.", "In our tests on oxides, the gap in r²SCAN with a U missed measured ones by 0.5 eV on average, and was about as often too wide as too narrow.", "r²SCAN+U can choose the wrong magnetic order, or give one to a crystal that really has none."], "caution": "The crystal's structure or ground state is in some doubt; see the notes after the results.", "structure": {"cell": {"a": 5.847, "b": 7.237, "c": 11.017, "beta": 116.19}, "sites": [["Sr", "4e", 0.0166, 0.0035, 0.3004], ["Sr", "4e", 0.2937, 0.6498, 0.5669], ["Cr", "4e", 0.3524, 0.2144, 0.5837], ["O", "4e", 0.1445, 0.167, 0.1373], ["O", "4e", 0.2666, 0.1688, 0.9257], ["O", "4e", 0.2706, 0.5175, 0.0609], ["O", "4e", 0.3221, 0.7499, 0.3076]], "relaxed_in": "r²SCAN+U (U = 1 eV on Cr)", "starting_structure": "a guess, made by putting other elements into a known structure and scaling its cell"}, "values": {"is_altermagnet": false, "largest_spin_moment_within_a_sphere_μB": 1.47, "best_other_order_less_best_altermagnet_meV_per_magnetic_atom": -1.2}, "ground_state": {"method": "r²SCAN+U", "program": "dft", "energy_above_hull_meV_per_atom": 5, "magnetic_order": "antiferromagnetic"}, "notes_on_the_results": {"notes": ["In the calculated order, spins are opposed in all of the Cr–Cr pairs at 4.34 Å and in all at 4.83 Å. The real crystal's pattern can be another.", "It isn't an altermagnet, since an inversion takes one spin's atoms to the other's, which makes the two spins' bands the same at every k-point. Of the orders that were searched, the best altermagnet lies 1.2 meV per Cr higher. That compares the best order of each sort on the structure and k-points of the search's rougher runs, and so leaves out what each gains by relaxing.", "The remaining notes are on the crystal's structure and ground state.", "The crystal's relaxation moved far from the starting structure.", "The crystal lies 5 meV per atom above another structure of this formula, a measured one (COD 1539958) in space group Pna2_1."]}}